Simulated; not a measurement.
{"step": "Si• + HCl → Si–Cl + H", "site": "a dangling bond on Si, backed by two Si and one O", "place": "0.6 Å into the Si from interface 1, the upper (001) face of Si under SiO₂", "stack": "HfO₂/SiO₂ on Si(001)", "series": ["a molecule that passivates one dangling bond and frees an H atom (at H102, a dangling bond on Si, backed by two Si and one O) in a stack of HfO₂/SiO₂ on Si(001), by the molecule", "X• + HCl → X–Cl + H (X is the site's own atom), at the dangling bond that H102 leaves in a stack of HfO₂/SiO₂ on Si(001), and in stacks of the same bonding, by the channel's share of Ge"], "model": "The clean cell has 289 atoms and is 10.9 × 10.9 Å in the plane. It repeats 16 Å of Si, 6 Å of amorphous SiO₂, 10 Å of amorphous HfO₂ and 6 Å of amorphous SiO₂, with no vacuum. The cell is a periodic stack of 16 Å of Si(001), at its own r²SCAN lattice in the plane, and 10 Å of amorphous HfO₂, of about 9.5 g/cm³, with 6 Å of amorphous SiO₂ between them on each side. The channel's two faces have 24 Si–O and 4 Si–H bonds, and 2 Si–Si between their own atoms. The film has just enough oxygen to close every shell. The learned potentials NEP89 and PET-MAD melted the film and cooled it over about 160 ps, with restraints that kept the faces' chosen bonds, the layers and a small dipole, and kept it from crystallising. It was chosen from several such quenches for a clean gap and a weak field in the channel, in r²SCAN. r²SCAN made and undid 24 defects in it, to let it settle, and relaxed its atoms and its period. A real interface has many local structures, and this is only one model.", "method": "Plane-wave PAW DFT in our DFT code, with waves that fade out about a cutoff of 510 eV and end at 561, the one k-point (¼, ¼, ¼) and 0.01 eV of Gaussian smearing. A model of springs sketched routes for this step, with its possible partners and the sides from which they meet. A learned potential followed those, and proposed 3 routes. The meta-GGA r²SCAN took a single point at each one's top, and relaxed the ends of each, with all atoms free in a fixed lattice. It ran a climbing-image nudged elastic band of five inner images on 2 of them, and the one with about the lowest top is given, with a preference for the named bonds and for low ends. The screened hybrid HSE06 then relaxed that route's ends and band again. The values in the double range-separated hybrid HISS and the long-range corrected hybrid LC-ωPBE are single points on HSE06's structures. The values in r²SCAN+rVV10 and the GGA RPBE are single points on r²SCAN's structures. The periodic images of each stage's fitted dipole are removed by this study's own model of layered dielectrics. Every functional's start, top and end were solved with a search for lower electronic states. This is one step at one site of one model, and another mechanism can be lower. The energies have no vibrations, tunnelling or temperature.", "known_errors": "Against 10 measured activation energies of H₂'s reaction with dangling bonds and of the H's loss, with zero-point terms, HSE06 was 0.35 eV off on average (16% of their size). That missed our marks, but beat predicting no change between like cases. The others' mean misses were: HISS 0.36 eV (17%), r²SCAN 0.39 eV (18%). At the Si and Ge of a channel, its barriers counted from H₂ in the gas were on average 0.33 eV too low (21%), and its energies to free an H atom 0.48 eV too high (18%). Some of the measured barriers count from H₂ dissolved in the oxide, which could move that first error by 0.1 eV (6%) either way. Those are all in Si, SiGe, SiC or SiO₂, and no other material's, passivant's or step's energy was checked. In 162 cases drawn at random, a wider search from another seed found a top over 0.1 eV lower in r²SCAN for 11, by up to 1.05 eV (65% of its barrier). In 124 cases, VASP's r²SCAN barrier on the same structures differed by 0.01 eV on average (0.9%). A site alone was relaxed once from the clean stack's structure, with no search for lower forms. ", "notes": ["In HSE06 and r²SCAN the H that is given off ends bonded to Hf140, and not as a free atom.", "The two paths differ in whether Hf239–O286 changes, so some of the functionals' spread may come from that.", "In HSE06, HISS, r²SCAN, r²SCAN+rVV10 and RPBE the end has a hole in the stack's own bands, or on atoms further from the site. Its energy then may depend on this thin cell, so no barrier or reaction energy uses it.", "In LC-ωPBE the end has spin or a change of bonds elsewhere in the stack. Its energy then depends on this thin cell, so no barrier or reaction energy uses it."], "conventions": "The reaction energy is the end's less the start's. Each is this route's own local minimum, with the reactants or the products side by side, and their lowest form can lie well under it. Atoms keep their numbers in the clean stack, but for added ones and the site's own H, which follow those, and z runs across the layers. Each near atom is given in one periodic image, so a bond may cross the cell's edge. An IAO charge is an atom's charge in our DFT code's intrinsic atomic orbitals.", "bonds_in_HSE06": {"broken": ["Hf140–O286", "Cl290–H291"], "formed": ["Si91–Cl290", "Hf140–H291", "Hf239–O286"]}, "barrier_eV": {"HSE06": 0.53, "HISS": 0.61, "LC-ωPBE": 0.68, "r²SCAN": 0.46, "r²SCAN+rVV10": 0.45, "RPBE": 0.44}, "eV over the neutral dangling bond alone and HCl in the gas": {"start": {"HSE06": 0.79, "HISS": 0.72, "LC-ωPBE": 0.77, "r²SCAN": 0.54, "r²SCAN+rVV10": 0.24, "RPBE": 1.39}, "top": {"HSE06": 1.32, "HISS": 1.32, "LC-ωPBE": 1.46, "r²SCAN": 1.0, "r²SCAN+rVV10": 0.69, "RPBE": 1.84}}, "eV over the neutral passivated site alone and a free H atom": {"start": {"HSE06": 0.05, "HISS": 0.1, "LC-ωPBE": 0.19, "r²SCAN": -0.07, "r²SCAN+rVV10": -0.14, "RPBE": 0.11}, "top": {"HSE06": 0.59, "HISS": 0.71, "LC-ωPBE": 0.88, "r²SCAN": 0.38, "r²SCAN+rVV10": 0.31, "RPBE": 0.55}}, "reaction_energy_between_the_separated_parts_eV": {"HSE06": 0.74, "HISS": 0.61, "LC-ωPBE": 0.58, "r²SCAN": 0.61, "r²SCAN+rVV10": 0.38, "RPBE": 1.28}, "agreement_of_the_functionals": {"spread_of_the_barrier": "0.24 eV, or 45% of HSE06's barrier"}, "paths": {"HSE06": {"distance_along_it_angstrom": [0.0, 1.55, 2.71, 4.03, 4.73, 5.65, 6.73], "uncorrected_energy_eV": [0.0, 0.53, 0.03, -0.06, -0.14, -1.01, -1.12], "lengths_angstrom": {"Si91–Cl290": [3.15, 2.28, 2.08, 2.08, 2.08, 2.06, 2.07], "Hf140–O286": [2.03, 2.03, 2.03, 2.03, 2.03, 2.3, 2.94], "Hf140–H291": [5.91, 5.7, 4.64, 3.33, 2.7, 1.84, 1.82], "Hf239–O286": [2.86, 2.85, 2.84, 2.85, 2.86, 2.54, 2.17], "Cl290–H291": [1.32, 1.59, 2.85, 4.09, 4.72, 5.4, 5.45]}}, "r²SCAN": {"distance_along_it_angstrom": [0.0, 1.08, 2.01, 3.49, 4.49, 5.82, 6.84], "uncorrected_energy_eV": [0.0, 0.06, 0.46, 0.01, -0.05, -1.24, -1.35], "lengths_angstrom": {"Si91–Cl290": [3.22, 2.97, 2.3, 2.08, 2.08, 2.07, 2.07], "Hf140–O286": [2.03, 2.03, 2.04, 2.03, 2.04, 2.34, 2.86], "Hf140–H291": [5.9, 5.37, 5.65, 4.24, 3.24, 1.85, 1.82], "Cl290–H291": [1.32, 1.29, 1.59, 3.22, 4.14, 5.31, 5.45]}}}, "hydrogen's_vibrations_in_r²SCAN": {"moving_atoms_with_all_others_held": ["H291"], "harmonic_modes_per_cm": {"start": [498, 778, 2266], "top": ["312i", 333, 511], "end": [527, 692, 1741]}, "zero_point_energy_to_add_eV": {"barrier": {"H": -0.167, "D": -0.118}, "reverse_barrier": {"H": -0.131, "D": -0.093}, "reaction_energy": {"H": -0.036, "D": -0.026}}}, "rates": {"about": "Estimates as (kT/h) exp(−barrier/kT), with any zero-point term above, and with no entropy or tunnelling. They are for atoms that already lie as at that end, so the supply of a reactant isn't in them. A barrier under 0.15 eV has none, nor has a path with no top between its ends, or an end that is held or that lies over a dip. The isotope ratio is from the harmonic partition functions of the modes above. An error of 0.1 eV is a factor of 18 at 125 °C, and of 6 at 400 °C.", "forward at 125 °C": {"log10_per_second": {"HSE06": 8.3, "HISS": 7.3, "LC-ωPBE": 6.4, "r²SCAN": 9.2, "r²SCAN+rVV10": 9.3, "RPBE": 9.5}, "spread_in_decades": 3.1, "rate_over_that_with_D_for_every_moving_H": 3.7}, "forward at 400 °C": {"log10_per_second": {"HSE06": 10.4, "HISS": 9.8, "LC-ωPBE": 9.3, "r²SCAN": 11.0, "r²SCAN+rVV10": 11.0, "RPBE": 11.1}, "spread_in_decades": 1.8, "rate_over_that_with_D_for_every_moving_H": 2.2}}, "electrons_in_HSE06": {"gap of Si, eV": 1.13, "start": {"iao_charges": {"Cl290": -0.21, "H291": 0.23, "Si91": 0.52}, "hirshfeld_spins": {"Si91": 0.51}, "localised orbitals over the valence edge of Si": [{"eV": 0.31, "spin": "up", "filling": 1.0, "largest_shares": {"Si91": 0.41, "Si88": 0.08, "Si81": 0.06}}, {"eV": 2.2, "spin": "down", "filling": 0.0, "largest_shares": {"Si91": 0.2, "Si88": 0.05, "Si81": 0.04}}]}, "top": {"iao_charges": {"Cl290": -0.18, "H291": 0.0, "Si91": 0.7}, "hirshfeld_spins": {"H291": 0.38, "Si91": 0.19, "Cl290": 0.16}, "localised orbitals over the valence edge of Si": [{"eV": 0.1, "spin": "up", "filling": 1.0, "largest_shares": {"H291": 0.33, "Si91": 0.18, "Cl290": 0.15}}, {"eV": 2.24, "spin": "down", "filling": 0.0, "largest_shares": {"H291": 0.15, "Si91": 0.14, "Cl290": 0.06, "Si88": 0.04}}]}, "end": {"iao_charges": {"Cl290": -0.26, "H291": -0.29, "Si91": 0.85}, "hirshfeld_spins": {"Si11": 0.02, "Si12": 0.02, "Si83": 0.01, "Si86": 0.01}}}, "ends_in_HSE06": {"start": [{"atom": "Cl290", "bonds_angstrom": {"H291": 1.316}}, {"atom": "H291", "bonds_angstrom": {"Cl290": 1.316}}, {"atom": "Si91", "bonds_angstrom": {"O97": 1.655, "Si81": 2.311, "Si88": 2.316}, "bond_angles_degrees": [108.6, 109.3, 112.9]}], "end": [{"atom": "Cl290", "bonds_angstrom": {"Si91": 2.068}}, {"atom": "H291", "bonds_angstrom": {"Hf140": 1.825}}, {"atom": "Si91", "bonds_angstrom": {"O97": 1.645, "Cl290": 2.068, "Si81": 2.296, "Si88": 2.316}, "bond_angles_degrees": [98.0, 104.1, 108.5, 108.9, 117.6, 120.0]}]}, "near_atoms_in_HSE06_angstrom": {"start": {"H291": [0.81, -0.62, -0.43], "Cl290": [-0.47, -0.33, -0.37], "O103": [-0.23, 2.49, -0.5], "O106": [2.33, -1.14, -0.45], "O236": [1.06, -2.39, 1.45], "Si92": [0.49, 2.36, -1.98], "O205": [-2.43, 1.72, 0.94], "Si119": [-0.19, -3.22, 0.78], "O272": [-1.74, -2.69, 0.91], "Si160": [2.54, -1.95, 0.95], "Si275": [-1.54, 2.94, 0.36], "O101": [0.31, -3.32, -0.76], "Si84": [1.43, 0.43, -3.12], "Si95": [3.05, -0.76, -1.9], "O129": [-3.55, -0.64, 0.78], "Si91": [-2.86, -1.39, -2.13], "O169": [3.18, -1.03, 2.12], "Si81": [-1.29, -2.47, -3.43], "O97": [-3.97, -2.49, -1.58], "Si88": [-3.99, 0.28, -3.27], "O173": [1.35, 1.71, 4.72], "Si282": [3.58, -1.36, 3.66], "O139": [3.56, 0.13, 4.32], "Hf140": [3.2, 2.27, 4.13], "O201": [3.88, 3.55, 2.81], "Si94": [-5.05, -3.64, -2.04], "O286": [2.63, 3.73, 5.42], "Si80": [-5.38, -1.08, -4.62], "O252": [5.07, 2.01, 4.83], "Hf239": [0.33, -5.48, 5.65]}, "top, those over 0.1 Å from the start": {"H291": [0.0, 0.0, 0.0], "Cl290": [-1.19, -0.42, -0.97], "O103": [-0.24, 2.35, -0.47], "Si91": [-2.79, -1.4, -2.26], "Si81": [-1.25, -2.54, -3.53], "O97": [-3.84, -2.45, -1.55], "Si94": [-4.97, -3.57, -2.01]}, "end, those over 0.1 Å from the start": {"H291": [2.67, 1.38, 2.07], "Cl290": [-1.38, -0.38, -1.11], "O103": [-0.23, 2.26, -0.46], "Si92": [0.51, 2.26, -1.93], "O272": [-1.77, -2.58, 0.91], "O101": [0.2, -3.23, -0.79], "Si91": [-2.75, -1.41, -2.27], "O169": [3.26, -1.25, 2.12], "Si81": [-1.24, -2.57, -3.57], "O97": [-3.78, -2.48, -1.58], "O173": [1.42, 1.83, 4.82], "Si282": [3.57, -1.49, 3.68], "O139": [3.51, 0.01, 4.31], "Hf140": [3.09, 2.04, 3.72], "O201": [3.78, 3.69, 2.89], "Si94": [-4.92, -3.61, -1.98], "O286": [2.18, 4.18, 5.52], "O252": [4.92, 1.96, 4.69]}}, "other_routes_in_r²SCAN": ["Its start relaxed to quite another structure.", "Its top lies 0.11 eV under the given one's, and in it Si91–Cl290 doesn't change as named."], "run_times": ["r²SCAN relaxation in our DFT code (289 atoms): 156 s on 16 vCPUs (AMD EPYC).", "r²SCAN single point with a search for lower states in our DFT code, 6 runs (288 to 290 atoms): 170 to 772 s each on 32 vCPUs (AMD EPYC, AMD EPYC 9755, Intel Xeon).", "sketches of the reaction's routes from a model of springs: 2 s on 2 vCPUs (AMD EPYC).", "searches for saddles and their ends with a learned potential, and not DFT (290 atoms): 58 s on one shared H100.", "r²SCAN single point in our DFT code, 3 runs (290 atoms): 154 to 322 s each on 16 vCPUs (AMD EPYC, Intel Xeon).", "r²SCAN relaxation of a reaction's end in our DFT code, 8 runs (288 to 290 atoms): 149 to 2,724 s each on 16 vCPUs (AMD EPYC, Intel Xeon, Intel Xeon Platinum 8488C).", "r²SCAN elastic band in our DFT code, 2 runs (290 atoms): 6,526 to 10,666 s each on 32 vCPUs (Intel Xeon).", "HSE06 relaxation in our DFT code (289 atoms): 481 s on 32 vCPUs (AMD EPYC).", "HSE06 single point with a search for lower states in our DFT code, 4 runs (289 to 290 atoms): 70 to 88 s each on one H100.", "HSE06 relaxation of a reaction's end in our DFT code, 3 runs (288 to 290 atoms): 854 to 3,275 s each on 32 vCPUs (AMD EPYC, Intel Xeon).", "HSE06 elastic band in our DFT code (290 atoms): 17,743 s on 60 vCPUs (AMD EPYC).", "HSE06 single point with a search for lower states in our DFT code, 2 runs (288 to 289 atoms): 57 to 74 s each on one H200.", "HSE06 relaxation of a reaction's end in our DFT code (289 atoms): 24 s on one H200.", "HISS single point with a search for lower states in our DFT code, 3 runs (290 atoms): 84 to 109 s each on one H100.", "HISS single point with a search for lower states in our DFT code, 3 runs (288 to 289 atoms): 100 to 105 s each on one H200.", "RPBE single point with a search for lower states in our DFT code, 6 runs (288 to 290 atoms): 88 to 728 s each on 32 vCPUs (AMD EPYC, Intel Xeon).", "r²SCAN+rVV10 single point with a search for lower states in our DFT code, 6 runs (288 to 290 atoms): 104 to 929 s each on 32 vCPUs (AMD EPYC, Intel Xeon).", "LC-ωPBE single point with a search for lower states in our DFT code, 4 runs (289 to 290 atoms): 156 to 352 s each on one H100.", "LC-ωPBE single point with a search for lower states in our DFT code, 2 runs (288 to 289 atoms): 132 to 148 s each on one H200.", "r²SCAN displacements of hydrogen in our DFT code, 3 runs (290 atoms): 762 to 1,706 s each on 16 vCPUs (AMD EPYC, Intel Xeon)."]}